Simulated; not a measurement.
{"formula": "Ni7Pt5", "space_group": "C2/m", "property": "plasma frequency and Fermi velocity", "method": {"name": "r²SCAN", "program": "The DFT code and BoltzTraP2 26.3.1", "known_error": "In our tests on 28 metals, its plasma frequencies missed the measured ones by 13% in the median and were mostly too high, most of all in the magnets Fe and FeSn, at 1.7 and 2.6 times the measured."}, "notes": ["BoltzTraP2 interpolated the bands from 1009 irreducible k-points. The sums over the Fermi surface are at 300 K, without spin–orbit coupling. The plasma frequency is Drude's, unscreened. All electrons are taken to have one mean free path λ, which isn't calculated. Correlations that make electrons heavier are left out.", "These are the figures of the magnetic order that is given, and can change much with that order.", "The remaining notes are on the crystal's structure and ground state.", "Another structure of this formula, one from Alexandria in space group P2, lies 24 meV per atom below the crystal.", "r²SCAN can give a metal moments that are too large, or that the real one lacks, and can choose the wrong order."], "values": {"plasma_frequency_eV": 5.19, "rms_fermi_velocity_1e5_m_per_s": 4.05, "resistivity_times_mean_free_path_1e-16_ohm_m2": 9.39, "lowest_plasma_frequency_eV": 4.11, "highest_plasma_frequency_eV": 6.38, "resistivity_times_mean_free_path_along_best_axis_1e-16_ohm_m2": 6.16, "resistivity_times_mean_free_path_along_worst_axis_1e-16_ohm_m2": 15.7, "spin_polarisation_of_current_percent": 42}, "structure": {"cell": {"a": 13.402, "b": 2.675, "c": 9.762, "beta": 118.13}, "sites": [["Ni", "2a", 0, 0, 0], ["Ni", "4i", 0.1316, 0, 0.7459], ["Ni", "4i", 0.1671, 0, 0.4983], ["Ni", "4i", 0.47, 0, 0.7409], ["Pt", "2d", 0, 0.5, 0.5], ["Pt", "4i", 0.1961, 0, 0.258], ["Pt", "4i", 0.3421, 0, 0.0099]], "relaxed_in": "r²SCAN", "starting_structure": "a calculated one from the Alexandria database"}, "ground_state": {"method": "r²SCAN", "program": "dft", "energy_above_hull_meV_per_atom": 47, "magnetic_order": "ferromagnetic"}, "notes_on_the_results": {"notes": ["The plasma frequency is 6.38 eV along b, 4.83 at 11° from a and 4.11 at 11° from the normal to the ab plane, with a root mean square of 5.19.", "The resistivity times λ is 6.16 × 10⁻¹⁶ Ω m² along b, 10.7 at 8° from a and 15.7 at 8° from the normal to the ab plane, with a harmonic mean of 9.39.", "The mean plasma frequency is 4.37 eV for the majority spin and 2.81 eV for the minority spin, which add in squares. In these sums the two spins have 0.15 and 0.66 states per eV and atom, with root-mean-square velocities of 8.03 and 2.42 × 10⁵ m/s. With one relaxation time, the current's spin polarisation is 42%, in favour of the majority spin."]}, "run_times": {"this_property": ["r²SCAN single point with band energies, 9 runs (12 atoms, 576 k-points, spin-polarised): from 32 s (bands at 252 k-points) to 63 s (bands at 320 k-points) on 16 vCPUs, summing to 7.4 min.", "BoltzTraP2, band interpolation and Boltzmann transport, 3 runs (12 atoms, 34 bands): from 36 s (1,009 irreducible k-points) to 41 s (396 irreducible k-points) on 4 vCPUs (Intel Xeon), summing to 1.9 min.", "Together these used 2.1 vCPU-hours."]}}